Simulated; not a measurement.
{"formula": "Sc5Co2Pd", "space_group": "I4/mcm", "property": "Bader charges", "method": {"name": "r²SCAN, with Bader's analysis of the density", "program": "our DFT code", "known_error": "In our tests on over 100 crystals, our DFT code's and VASP's mean charges of an element differed by 0.01 e in the median, and by about 0.3 e at most, in perchlorates, where our DFT code's match a calculation with all the electrons."}, "notes": ["Sites are numbered by element in the order of the structure's list, and are given only where an element's atoms differ by 0.05 e or more.", "A Bader charge is not an oxidation state: in a salt it's usually smaller, and in an alloy it also counts how the atoms share the space.", "Our own script averages the atoms' charges, and gives any maximum of the density on a bond between two like atoms of a non-metal or metalloid to those atoms.", "Electrons between the atoms, as in an electride, count as an atom's unless the density has a maximum there.", "The remaining notes are on the crystal's structure and ground state.", "r²SCAN puts the magnetic metals Cr, Fe and Co too low in energy beside many of their compounds, so one that has been made can seem unstable, most of all where that element is among its competing phases."], "caution": "The crystal's structure or ground state is in some doubt; see the notes after the results.", "values": {"mean_charges_e": {"Sc": 1.37, "Co": -2.01, "Pd": -2.82}, "charges_of_unlike_sites_e": {"Sc1": 1.31, "Sc2": 1.39}, "mean_basin_volumes_Å3": {"Sc": 13.0, "Co": 24.1, "Pd": 37.1}}, "structure": {"cell": {"a": 6.694, "c": 13.401}, "sites": [["Sc", "4c", 0, 0, 0], ["Sc", "16l", 0.1754, 0.6754, 0.1403], ["Co", "8h", 0.3836, 0.8836, 0], ["Pd", "4a", 0, 0, 0.25]], "relaxed_in": "r²SCAN", "starting_structure": "a calculated one from the Alexandria database"}, "ground_state": {"method": "r²SCAN", "program": "our DFT code", "energy_above_hull_meV_per_atom": 55, "magnetic_order": "antiferromagnetic", "kind_of_order_is_decided_in_this_method": false}, "notes_on_the_results": {"notes": ["The remaining notes are on the crystal's structure and ground state.", "The magnetic order is undecided, since the lowest states are too close to rank with confidence. DFT often gives a metal weak moments that the real one lacks, so this one's may not be real.", "In its magnetic order, a distortion strains the crystal by up to 0.3%, which is averaged out in the structure that is given."]}, "run_times": {"this_property": ["Our DFT code, r²SCAN single point with Bader charges, 2 runs (32 atoms, 144 k-points, spin-polarised): 3.1 to 4.0 min each on 16 vCPUs (AMD EPYC)."]}}